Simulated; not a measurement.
{"formula": "Ba3AlO", "space_group": "Pm-3m", "property": "optical response and colour of a metal", "method": {"name": "r²SCAN+rVV10", "program": "dft", "known_error": "In our tests on 21 metals, its reflectance near 633 nm missed the measured one by 4 percentage points in the median, but by 19 to 28 in copper, TiN and AuAl₂, and in an earlier test by 38 in VN."}, "notes": ["The spectrum is that of independent particles, without local fields or spin–orbit coupling. The free electrons' damping isn't calculated, but taken as 0.1 eV. The transitions between bands are smeared by 0.1 eV, and their lifetimes, which would smooth peaks and dips, are left out.", "A reflectance is a flat surface's at normal incidence, and the colour is that of its mirror reflection in daylight. They and ε are means over polarisations. The film is free-standing and has that mean ε, and the sunlight is AM1.5G. The sphere is far smaller than the wavelength, and a value for a range is a mean over photon energy. The dip is the lowest clear local minimum from 390 to 750 nm, and its place is only rough.", "These are the figures of the magnetic order that is given, and can change much with that order. The plasma energy and colour can be far off if the moments are false.", "The lowest plasmon is taken as the first energy at which ε₁ rises through zero with an ε₂ under 2, or under 5 if that zero is sharp. The strongest peak of energy loss can lie far higher."], "caution": "The crystal's structure or ground state is in some doubt; see the notes after the results.", "values": {"unscreened_plasma_energy_of_free_electrons_eV": 2.81, "lowest_plasmon_eV": 6.09, "interband_onset_eV": null, "reflectance_percent": {"450 nm": 37, "550 nm": 39, "633 nm": 39, "650 nm": 39}, "permittivity_at_633_nm": {"ε1": 0.95, "ε2": 9.2}, "dip_in_reflectance": {"wavelength_nm": 410, "reflectance_percent": 27}, "interband_ε2": {"0.5 eV": 27, "0.75 eV": 10, "1 eV": 9.2, "1.25 eV": 9.3, "1.5 eV": 11, "2 eV": 9.1, "3 eV": 4.8, "5 eV": 2.6}, "colour_CIELAB": {"L*": 69, "a*": -1, "b*": 3, "C*": 3}, "sunlight_absorbed_by_an_opaque_piece_percent": 57, "daylight_through_a_10_nm_film_percent": 46, "absorption_of_a_small_sphere_in_water_um2_per_um3": {"400 to 700 nm": 29, "700 to 1350 nm": 12}, "mean_interband_ε2_from_800_to_2500_nm": 11}, "structure": {"cell": {"a": 5.442}, "sites": [["Ba", "3c", 0, 0.5, 0.5], ["Al", "1a", 0, 0, 0], ["O", "1b", 0.5, 0.5, 0.5]], "relaxed_in": "r²SCAN+rVV10", "starting_structure": "a calculated one from the Alexandria database"}, "ground_state": {"method": "r²SCAN+rVV10", "program": "dft", "energy_above_hull_meV_per_atom": 17, "magnetic_order": "ferromagnetic"}, "notes_on_the_results": {"notes": ["The mean ε₁ first rises through zero at 1.14 eV, but with an ε₂ of 9.8 that is too damped to count as a plasmon. The lowest zero that is sharp, or has little loss, is the plasmon at 6.09 eV.", "Up to 8 eV, the mean ε₂ of the transitions between bands has a local peak of 6.9 at 4.2 eV. It is already over 1 at 0.3 eV, the lowest energy that is looked at, so no onset is given. A clear window, in which it stays under 1 just above the plasmon, is looked for only where the plasmon lies under 5 eV.", "Between 0.5 and 5 eV, a small sphere of it in water absorbs with its most prominent peak at 4.83 eV, where its cross-section for each volume is 128 μm² per μm³ and ε is −1.8 + 3.1i. The sphere's plasmon needs ε₁ near −3.5 and a small ε₂.", "The remaining notes are on the crystal's structure and ground state.", "DFT often gives a metal weak moments that the real one lacks, so this one's may not be real."]}, "run_times": {"this_property": ["r²SCAN+rVV10 single point with independent-particle optics (5 atoms, 9×9×9 k-mesh, 59 empty bands, spin-polarised): 4.4 min on 4 vCPUs (AMD EPYC)."]}}